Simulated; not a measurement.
{"formula": "Ba3SrZn2W2O12", "space_group": "R3m", "property": "point defect", "of": {"defect": "W vacancy", "site": ["W", "3a", 0, 0, 0.8739]}, "method": {"name": "r²SCAN supercell at one k-point, searched from several starting structures in PBEsol, relaxed in VASP, given its energies by single points in our DFT code, corrected for its size, and set against HSE06's band edges", "program": "VASP 6.6.1 for the supercells' structures, with our DFT code for their energies, our DFT code for the band edges and the permittivity, our DFT code for the search for higher spins, and pydefect 0.10.1 for the correction", "known_error": "This sort of defect wasn't checked systematically, but donors' levels deeper than 0.1 eV were 0.4 eV from measured ones on average, and anion vacancies' 0.6 eV; formation energies were 0.5 eV off for Schottky and Frenkel pairs, nearly all in halides, and a like calculation of neutral oxygen vacancies was 0.8 eV off. All those tests but the oxygen vacancies' had VASP's energies for the supercells, and not our DFT code's. For those energies the cells weren't relaxed again in our DFT code, which would usually change the energies only slightly."}, "notes": ["The remaining notes are on the crystal's structure and ground state.", "In a wide-gap oxide of Ti, V, Nb, Ta, Mo or W, the gap in r²SCAN is typically 0 to 15% below the measured edge of absorption, by our tests."], "caution": "Some of these results are doubtful; see the notes after them.", "structure": {"cell": {"a": 5.716, "c": 27.984}, "sites": [["Ba", "3a", 0, 0, 0], ["Ba", "3a", 0, 0, 0.2499], ["Ba", "3a", 0, 0, 0.4997], ["Sr", "3a", 0, 0, 0.7498], ["Zn", "3a", 0, 0, 0.1246], ["Zn", "3a", 0, 0, 0.6251], ["W", "3a", 0, 0, 0.3756], ["W", "3a", 0, 0, 0.8739], ["O", "9b", 0.1576, 0.8424, 0.8339], ["O", "9b", 0.1599, 0.8401, 0.3362], ["O", "9b", 0.1745, 0.8255, 0.0816], ["O", "9b", 0.1748, 0.8252, 0.5806]], "relaxed_in": "r²SCAN", "starting_structure": "a calculated one from the Materials Project"}, "values": {"host_band_gap_eV": 4.48, "stable_charges": null, "transition_levels": [{"charges": "+4/+3", "above_valence_band_eV": null, "below_conduction_band_eV": null}, {"charges": "+3/+2", "above_valence_band_eV": 1.56, "below_conduction_band_eV": 2.92}, {"charges": "+2/0", "above_valence_band_eV": null, "below_conduction_band_eV": null}, {"charges": "0/-1", "above_valence_band_eV": null, "below_conduction_band_eV": null}, {"charges": "-1/-2", "above_valence_band_eV": null, "below_conduction_band_eV": null}, {"charges": "-2/-6", "above_valence_band_eV": null, "below_conduction_band_eV": null}], "formation_energy_with_fermi_level_at_valence_band_top_eV": {"+4": null, "+3": 1.37, "+2": 2.94, "+1": 4.98, "0": null, "-1": 8.77, "-2": 10.89, "-3": 13.5, "-6": null}, "formation_energy_with_fermi_level_in_mid_gap_eV": null, "growth_for_these_energies": {"favours_the_defect": "most", "chemical_potentials_from_elements_at_0_K_eV": {"W": -8.17}, "in_equilibrium_with": ["the phases into which the crystal would decompose, in its place", "O₂ gas at 1000 K and 1 bar", "solid Ba₂ZnWO₆ from the Materials Project", "solid Sr₂ZnWO₆ from the Materials Project", "solid ZnO from the Materials Project", "solid Ba₂SrWO₆ from the Materials Project"]}, "opposite_growth": {"chemical_potentials_from_elements_at_0_K_eV": {"W": -0.88}, "in_equilibrium_with": ["the phases into which the crystal would decompose, in its place", "solid Ba₂ZnWO₆ from the Materials Project", "solid Sr₂ZnWO₆ from the Materials Project", "solid BaZn₁₃ from the Materials Project", "solid SrWO₄ from the Materials Project", "solid Sr₇W₄O₁₉ from the Materials Project"], "adds_to_formation_energy_eV": 7.29}, "unpaired_electrons": {"+4": 0, "+3": 1, "+2": 2, "0": 2, "-1": 1, "-2": 0, "-6": null}}, "ground_state": {"method": "r²SCAN", "program": "our DFT code", "energy_above_hull_meV_per_atom": 6, "magnetic_order": "none"}, "notes_on_the_results": {"notes": ["Charges from +4 to −6 were calculated, in a supercell of 60 atoms whose images lie 9.9 Å apart. There, at one mean-value k-point, away from Γ, VASP relaxed 90 defect structures with PBEsol, and then, with r²SCAN, the best at each charge that the defect held. A relaxation stops, often at its first step in the second functional, once it is predicted to gain under 4 meV more in the first or 8 meV in the second, and that gain is counted. One that runs out of steps may have up to 50 meV left. The size correction (after Kumagai and Oba) uses a static permittivity of 34 to 36 by axis. Of two sites it is on the one that is lowest at a charge of −6, by 0.14 eV in PBEsol. Its other charges were started only there, and on another site its levels may differ.", "Aligned by the mean electrostatic potential, HSE06's valence-band top lies 0.83 eV below r²SCAN's, and its conduction-band bottom 0.35 eV above r²SCAN's, whose gap is 3.31 eV with the supercell's settings. These values leave out spin–orbit coupling, which narrows the ground state's gap by 0.09 eV. Unless it is said below, a deep level stays put while those edges move, so its depth changes by that edge's shift.", "The formation energies and levels are from single points in our DFT code with r²SCAN, at the same k-point, on the structures that VASP relaxed: the perfect cell's and the defect's at charges of +4, +3, +2, +1, 0, −1, −2, −3, −4, −5 and −6. The elements' energies are our DFT code's too, as the chemical potentials are. The structures, the spins, the orbitals that decide which states count and the relaxation that follows a capture are VASP's. So are r²SCAN's own gap and band edges above.", "At a charge of −6, its 6 nearest O (at first 1.92 Å away) move about 0.3 Å outwards. At a charge of −2, one O atom nearby moves 1.5 Å, and then has 2 O at 1.48 Å. At a charge of −1, with one unpaired electron and 59% of the atoms' spin on two O, one O atom nearby moves 1.9 Å, into the empty site, and then has 2 O at 1.45 Å. At a charge of +2, with two unpaired electrons and 87% of the atoms' spin on five O, one O atom nearby moves 1.9 Å, and then has 1 O at 1.38 Å, while one other O atom moves 1.5 Å, and 6 atoms have between them formed 3 O–O bonds of 1.36 to 1.39 Å. At a charge of +3, with one unpaired electron and 87% of the atoms' spin on five O, one O atom nearby moves 1.6 Å, and then has 2 O at 1.42 Å, while one other O atom moves 1.3 Å towards the site, and 6 atoms have between them formed 4 O–O bonds of 1.39 to 1.43 Å.", "These energies put the crystal 6 meV per atom above its competing phases of other formulas, which is within the functional's error, so it is taken as level with them, which narrows the chemical potentials' range or fixes them.", "Where a closed shell's last filled and first empty orbitals lay close in energy and were at least partly localised, our DFT code relaxed it in r²SCAN both without spin and as a triplet. For the charge of 0, where they lay 0.05 eV apart, the triplet was then relaxed in VASP too, and there it lies 0.31 eV lower than the closed shell, and so takes its place. No state with opposed spins and no net moment was sought.", "At a charge of −4 or above, the vacancy's holes can bond the anions around it in many ways. So further starting structures brought those anions together, or moved one towards the empty site. The most promising new structures, if any, were also relaxed in r²SCAN, and count where it finds them clearly lower. A still lower one isn't ruled out. At a charge of −6 the correction for the cell's size is 3.9 eV. It takes the charge as a point, and hasn't been tested here at so high a charge, so what rests on that state is less sure than usual. Not every starting structure settled in the search for a distortion that traps a hole at a charge of −6, so a lower state at a charge of −5 may have been missed.", "This method gives each carrier all of its band edge's move from r²SCAN to HSE06, or none of it, though a carrier may really take a part. Carriers that several atoms near the defect share are given none, which may leave the calculated state too low at a charge of +4, +3, 0, −1, −3, −4 and −5. So the energy at a charge of +4, 0, −4 or −5 turns on that, and isn't settled. That leaves the list of stable charges and the level (+4/+3) unsettled.", "These further numbers aren't settled. At a charge of −5 the search for a trapped hole found one that is bound by 2.25 eV, but without the hole that structure relaxes in PBEsol to 0.15 eV below the counted one at −6. The distortion that traps the hole costs 0.74 eV, so that its light would peak at 1.49 eV.", "The state at a charge of 0 came out unstable beside a stable one with an odd electron, from whose structure it wasn't started. So a lower form or spin of it may have been missed, and its energy and levels aren't settled. That charge may be the lowest in mid-gap, so the energy there isn't settled.", "These numbers aren't settled, and are only for information. Counted from the valence-band top, the runs put the level (+4/+3) at 0.96 eV and the level (+2/−1) at 1.94 eV.", "O₂ is taken as no richer than at 1000 K and 1 bar, and all else is at 0 K. With the Fermi level near enough to the conduction-band bottom its energy is below zero, so it would form until it had pushed the Fermi level back.", "The size correction reaches 3.9 eV, so the energy at a charge of −6 is less sure. Its structure at a charge of +4 and 0 isn't described here, and may differ by bonds that are broken or made. Each charge's spin was chosen at a k-point that splits degenerate levels, and in PBEsol unless another came close there or a triplet was run as above, so a higher one may be the true one. Only the nearest neighbours are listed, so longer bonds may be left out. In such a compound of W, HSE06's gap may be too wide as well as too narrow, and the levels' depths err with it. The edges' error also passes into the formation energies of charged states, and of those with a shallow or localised carrier.", "Separate calculations, on this crystal or similar ones, suggest that, at a charge of −4, −5 or −6, the vacancy may have a lower structure than this search found, in which an atom of another element has left its own site for the empty one. So the values that this is estimated to change most aren't given, and others may be off by some tenths of an eV. The other values and notes are for the structures that were found, which may persist behind a barrier that wasn't calculated.", "At some charges this defect may be lower with a carrier that traps itself beside it, since such a trap wasn't sought at every charge. So the values that this is likeliest to change aren't given, and the others are for the structures that were found."]}, "run_times": {"this_property": ["Our DFT code, r²SCAN single point (20 atoms, 32 k-points): 15 s on 4 vCPUs (Intel Xeon).", "Our DFT code, HSE06 single point with band energies (20 atoms, 25 k-points, bands at 3 k-points): 63 s on 16 vCPUs (AMD EPYC).", "Our DFT code, r²SCAN single point with band energies (20 atoms, 108 k-points, bands at 4 k-points): 24 s on 4 vCPUs (Intel Xeon).", "Our DFT code, r²SCAN DFPT Γ-point phonons, permittivity and Born charges with their ground state (20 atoms, 32 k-points, further k-points of its own for the field's response): 41 s on 16 vCPUs (AMD EPYC).", "pydefect, finite-size charge corrections, 113 runs: 1 to 4 s each on 4 vCPUs, summing to 4.7 min.", "Our DFT code, r²SCAN relaxation of a supercell's atoms, to compare its spins, 2 runs (59 atoms, 1 k-point): 1.8 min (3 steps) and 4.5 min (spin-polarised, 4 steps) on 4 vCPUs (Intel Xeon).", "Our DFT code, r²SCAN single point, 12 runs (1 k-point): from 36 s (60 atoms) to 1.9 min (59 atoms, spin-polarised, charged cell) on 4 vCPUs (Intel Xeon), summing to 16 min.", "Its runs, timed or not, include those on the perfect crystal, and any on an element, but not those behind its hull of competing phases."]}}